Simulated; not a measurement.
{"formula": "MgCr2F12", "space_group": "P-1", "property": "Bader charges", "method": {"name": "r²SCAN+U+rVV10 (U = 1 eV on Cr), with Bader's analysis of the density", "program": "our DFT code", "known_error": "In our tests on over 100 crystals, our DFT code's and VASP's mean charges of an element differed by 0.01 e in the median, and by about 0.3 e at most, in perchlorates, where our DFT code's match a calculation with all the electrons."}, "notes": ["Sites are numbered by element in the order of the structure's list, and are given only where an element's atoms differ by 0.05 e or more.", "A Bader charge is not an oxidation state: in a salt it's usually smaller, and in an alloy it also counts how the atoms share the space.", "Our own script averages the atoms' charges, and gives any maximum of the density on a bond between two like atoms of a non-metal or metalloid to those atoms.", "The remaining notes are on the crystal's structure and ground state.", "In our tests on five chlorides and bromides, the gap in r²SCAN with a U was up to 1.5 eV too narrow. We have tested no fluoride, whose gap may be several eV too narrow.", "r²SCAN+U+rVV10 can choose the wrong magnetic order, or give one to a crystal that really has none."], "caution": "The crystal's structure or ground state is in some doubt; see the notes after the results.", "structure": {"cell": {"a": 4.826, "b": 5.137, "c": 8.363, "alpha": 74.29, "beta": 89.72, "gamma": 63.17}, "sites": [["Mg", "1a", 0, 0, 0], ["Cr", "2i", 0.2661, 0.5094, 0.7357], ["F", "2i", 0.0092, 0.7369, 0.8632], ["F", "2i", 0.0072, 0.2719, 0.4403], ["F", "2i", 0.072, 0.2725, 0.8034], ["F", "2i", 0.4337, 0.7437, 0.7068], ["F", "2i", 0.4533, 0.7403, 0.0701], ["F", "2i", 0.5025, 0.2625, 0.6337]], "relaxed_in": "r²SCAN+U+rVV10 (U = 1 eV on Cr)", "starting_structure": "a calculated one from the Materials Project"}, "values": {"mean_charges_e": {"Mg": 1.81, "Cr": 2.5, "F": -0.57}, "charges_of_unlike_sites_e": {"F1": -0.68, "F2": -0.47, "F3": -0.66, "F4": -0.45, "F5": -0.69, "F6": -0.46}, "mean_basin_volumes_Å3": {"Mg": 4.5, "Cr": 5.8, "F": 13.4}}, "ground_state": {"method": "r²SCAN+U+rVV10", "program": "our DFT code", "energy_above_hull_meV_per_atom": 0, "magnetic_order": "ferromagnetic", "kind_of_order_is_decided_in_this_method": false}, "notes_on_the_results": {"notes": ["The remaining notes are on the crystal's structure and ground state.", "The magnetic order is undecided, since the lowest states are too close to rank with confidence.", "The gap depends on the order: in r²SCAN+U+rVV10 and on the same k-points, another state, with opposed spins and no net moment, has a gap that is 0.06 eV wider."]}, "run_times": {"this_property": ["Our DFT code, r²SCAN+U+rVV10 single point with Bader charges (15 atoms, 224 k-points, spin-polarised): 39 s on 16 vCPUs (AMD EPYC)."]}}